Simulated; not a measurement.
{"formula": "Sr2GaO3Br", "space_group": "P4/nmm", "property": "band gap", "method": {"name": "HSE06, without phonons or spin–orbit coupling, but for the values that name the coupling", "program": "dft", "known_error": "In our tests on crystals other than halides to which it gave 4 to 6 eV, HSE06 missed 14 measured band gaps by 0.4 eV on average, nearly always too narrow, and 28 edges of absorption by as much, either way."}, "values": {"band_gap_eV": 4.09, "gap_type": "indirect", "valence_top_at": "M", "conduction_bottom_at": "Γ", "least_direct_gap_eV": 4.49, "least_direct_gap_at": "Γ", "band_gap_with_spin_orbit_eV": 4.09}, "structure": {"origin_choice": 2, "cell": {"a": 3.88, "c": 15.373}, "sites": [["Sr", "2c", 0.25, 0.25, 0.0883], ["Sr", "2c", 0.25, 0.25, 0.321], ["Ga", "2c", 0.25, 0.25, 0.8084], ["O", "2c", 0.25, 0.25, 0.9299], ["O", "4f", 0.75, 0.25, 0.215], ["Br", "2c", 0.25, 0.25, 0.5863]], "relaxed_in": "r²SCAN+rVV10", "starting_structure": "a calculated one, made by putting other elements into a structure from the Materials Project or the Crystallography Open Database and relaxing it with the learned potential PET-OMat"}, "ground_state": {"method": "r²SCAN+rVV10", "program": "dft", "energy_above_hull_meV_per_atom": 0, "band_gap_eV": 3.01, "magnetic_order": "none"}, "notes_on_the_results": {"notes": ["Spin–orbit coupling doesn't change the gap in r²SCAN on this structure, and so is taken not to change HSE06's."]}, "run_times": {"this_property": ["HSE06 single point with band energies (14 atoms, 36 k-points, bands at 2 k-points): 20 s on 16 vCPUs (Intel Xeon).", "r²SCAN single point, 2 runs (14 atoms): 11 s (36 k-points) and 25 s (196 k-points) on 4 vCPUs (Intel Xeon).", "r²SCAN single point with band energies, 2 runs (14 atoms, 36 k-points): 15 s (bands at 6 k-points) and 25 s (bands at 41 k-points) on 4 vCPUs (Intel Xeon).", "r²SCAN+SOC single point with band energies (14 atoms, 36 k-points, with a search for the band edges over many further k-points): 19 s on 16 vCPUs (Intel Xeon).", "Together these used 15 vCPU-minutes.", "Of these, the runs added for a study of the band edges with spin–orbit coupling (methods run: r²SCAN, r²SCAN+SOC) used 10 vCPU-minutes.", "A calculation may also rest on runs that weren't added for it."]}}